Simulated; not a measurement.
{"formula": "MnIn2SeS3", "space_group": "P1", "property": "magnetic ordering temperature, exchange couplings and magnons", "method": {"name": "r²SCAN+rVV10 fit to collinear orders' energies, with a classical Monte Carlo", "program": "The DFT code and UppASD 6.0.2", "known_error": "On insulators in our tests, it came within a quarter of the measured ordering temperature for 8 of 17, and was mostly too high."}, "notes": ["The couplings are from the energies of collinear orders, with the relaxed crystal held. 26 runs were made, in cells of up to 28 atoms. The k-meshes have 18 to 32 points.", "The magnons are from linear spin-wave theory without anisotropy.", "The Curie–Weiss temperature is much rougher than an ordering temperature, and can have the wrong sign where couplings compete.", "A coupling's neighbours are the number of such pairs that an atom of its first site has, on average.", "With the same couplings, quantum spins S would have mean-field and Curie–Weiss temperatures (S + 1)/S times as large as these classical ones.", "For Cr, Mn, Fe and Ni, r²SCAN's couplings are about 1.2 to 2.2 times too strong (judging by Alaei et al., arXiv:2504.15764). Classical spins order too low, which partly hides that in the temperature.", "The remaining notes are on the crystal's structure and ground state.", "Without a U, the gap in r²SCAN+rVV10 of a compound with moments on an open d shell can be several times too narrow.", "r²SCAN+rVV10 can choose the wrong magnetic order, or give one to a crystal that really has none."], "caution": "Some of these results are doubtful; see the notes after them.", "values": {"neel_temperature_K": 16, "mean_field_temperature_K": 27, "curie_weiss_temperature_K": -42, "model_keeps_the_order": true, "magnon_bandwidth_meV": 3.6, "fastest_magnon_speed_km_per_s": 2.8, "slowest_magnon_speed_km_per_s": 0.47, "mean_spins_with_what_they_induce_μB": {"Mn": 5.0}, "chief_couplings": [{"pair": "Mn–Mn", "distance_Å": 5.59, "neighbours": 2, "spins": "parallel", "J_meV": -0.49}, {"pair": "Mn–Mn", "distance_Å": 5.63, "neighbours": 2, "spins": "opposed", "J_meV": -0.46}, {"pair": "Mn–Mn", "distance_Å": 6.84, "neighbours": 2, "spins": "parallel", "J_meV": -0.28}, {"pair": "Mn–Mn", "distance_Å": 6.88, "neighbours": 2, "spins": "parallel", "J_meV": -0.25}, {"pair": "Mn–Mn", "distance_Å": 6.9, "neighbours": 4, "spins": "opposed", "J_meV": -0.38}, {"pair": "Mn–Mn", "distance_Å": 7.91, "neighbours": 2, "spins": "opposed", "J_meV": -1.67}, {"pair": "Mn–Mn", "distance_Å": 7.97, "neighbours": 2, "spins": "opposed", "J_meV": -1.58}]}, "measured": ["Measured on MnIn2S3Se (spinel, Fd-3m): Curie-Weiss temperature -108 K (magnetic susceptibility)."], "structure": {"cell": {"a": 5.595, "b": 5.634, "c": 6.836, "alpha": 113.71, "beta": 113.7, "gamma": 90.39}, "sites": [["Mn", "1a", 0, 0, 0], ["In", "1a", 0.2358, 0.7473, 0.4897], ["In", "1a", 0.4888, 0.5038, 0.9924], ["Se", "1a", 0.6385, 0.1366, 0.7183], ["S", "1a", 0.0934, 0.6168, 0.7373], ["S", "1a", 0.3769, 0.3648, 0.2511], ["S", "1a", 0.8595, 0.8963, 0.2511]], "relaxed_in": "r²SCAN+rVV10", "starting_structure": "a calculated one from the Open Quantum Materials Database"}, "ground_state": {"method": "r²SCAN+rVV10", "program": "dft", "energy_above_hull_meV_per_atom": 48, "magnetic_order": "antiferromagnetic"}, "notes_on_the_results": {"notes": ["They are fitted to E = −Σ J e·e over pairs of unit vectors, so a positive J favours parallel spins. There are 8 couplings, out to 8.0 Å, which take in those of longer bonds. The fit misses the energies by 0.16 meV per spin, where those energies span 9.1 meV per spin. So large a misfit could hide weak couplings that matter, so the results are rough.", "All of one atom's couplings add up to: Mn +6.86 meV. In such a sum each counts as positive where it favours this order. In the model, parallel spins lie 8.9 meV per spin above this order, with the structure held.", "In the model this order is stable against every small turn, so no spiral, canting or other order lies lower."]}, "run_times": {"this_property": ["r²SCAN+rVV10 single point, 26 runs (spin-polarised): from 8 s (14 atoms, 32 k-points) to 40 s (28 atoms, 18 k-points) on 16 vCPUs (AMD EPYC), summing to 7.2 min.", "UppASD, classical Heisenberg Monte Carlo temperature scan with the model's ground state and spin waves (2 spins and 16 couplings per cell, supercells of some thousands of spins): 33 s on 16 vCPUs (AMD EPYC).", "Together these used 2.1 vCPU-hours."]}}